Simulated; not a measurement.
{"formula": "La2Sn2O7", "space_group": "Fd-3m", "property": "vacancy", "of": {"defect": "La vacancy", "charge": 0}, "method": {"name": "r²SCAN supercell, relaxed in a fixed cell", "program": "dft", "known_error": "In 25 pure metals the vacancy's energy was 0.3 eV from the measured one on average and up to 1.1 eV off, and five vacancies other than O's in compounds with a gap were 0.2 to 1.1 eV too low; no alloy or metallic compound was checked, and of magnetic compounds only two oxides, whose O vacancies were 0.3 and 0.9 eV too high."}, "notes": ["It is in a supercell of 88 atoms that repeats every 10.7 Å.", "In the compound the chemical potential of La is at most its element's, and wherever it is lower, the vacancy costs less by as much.", "Only the neutral defect was calculated, though in a crystal with a gap a charged one may cost less.", "The values leave out spin–orbit coupling.", "The remaining notes are on the crystal's structure and ground state.", "The gap in r²SCAN is typically 20 to 30% too narrow, by our tests."], "caution": "Some of these results are doubtful; see the notes after them.", "values": {"formation_energy_with_its_atom_put_in_its_element_eV": 13.94, "the_same_with_no_atom_moved_eV": 15.72, "element_as": "double hcp La (space group P6_3/mmc)", "change_of_net_moment_muB": 1.0}, "structure": {"origin_choice": 2, "cell": {"a": 10.728}, "sites": [["La", "16c", 0, 0, 0], ["Sn", "16d", 0.5, 0.5, 0.5], ["O", "8a", 0.125, 0.125, 0.125], ["O", "48f", 0.4201, 0.125, 0.125]], "relaxed_in": "r²SCAN", "starting_structure": "a calculated one from the Materials Project"}, "ground_state": {"method": "r²SCAN", "program": "dft", "energy_above_hull_meV_per_atom": 0, "magnetic_order": "none"}, "notes_on_the_results": {"notes": ["Relaxing moves the nearest atoms: 8 O by between 1.28 Å inwards and 0.27 Å outwards. The distances that shorten by 0.4 Å or more, to under 3.6 Å, are 1 O–O from 3.17 to 1.33 Å, 2 La–O from 4.89 to 3.54 Å and 2 O–O from 4.48 to 3.48 Å.", "The crystal's gap in r²SCAN is 3.52 eV, and the vacancy leaves 1.0 empty states in it, about 1.5 eV above the valence band. Further empty levels lie down to about 0.1 eV under the conduction band, and its filled levels lie up to about 0.1 eV above the valence band.", "Many real oxides, nitrides and halides trap a hole on one or two anions beside a cation's vacancy, and a functional without exact exchange tends to spread it. So such a vacancy's empty levels may lie much deeper in the gap, and nothing here shows that it is a shallow acceptor.", "A learned potential (PET-OMat) gave DFT its first guess, and found no other low minimum by pushing the atoms around this vacancy. Three further starting structures for DFT had a new bond between two of the vacancy's anions. One of those gave the lowest form. Also relaxed: the same site from a starting structure with bonded anions, 0.42 eV higher (its largest move is O's 1.82 Å and its shortest new contact is O–O at 1.31 Å); the same site from its first guess, 0.59 eV higher (its largest move is O's 0.21 Å); the same site from a starting structure with bonded anions, 0.67 eV higher (its largest move is O's 0.79 Å and its shortest new contact is O–O at 1.35 Å)."]}, "run_times": {"this_property": ["The learned potential PET-OMat, relaxations of a supercell with a vacancy (87 atoms, 1 defect position): 64 s on 16 vCPUs (AMD EPYC).", "r²SCAN relaxation in a fixed cell, 9 runs (4 k-points): from 29 s (88 atoms, 5 steps) to 1.9 min (87 atoms, 9 steps) on 16 vCPUs (Intel Xeon), summing to 8.8 min.", "r²SCAN single point, 13 runs (87 atoms, spin-polarised): from 18 s (4 k-points) to 7.1 min (3×3×3 k-mesh) on 16 vCPUs (Intel Xeon), summing to 16 min.", "r²SCAN single point, 2 runs (22 atoms): 12 s (16 k-points) and 20 s (108 k-points) on 4 vCPUs (Intel Xeon).", "Together these used 7.1 vCPU-hours.", "Its runs, timed or not, include those on the perfect crystal, but not any shared ones behind its element's energy."]}}